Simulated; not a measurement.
{"material": "amorphous Zr₇₇Al₂₃ oxide", "nominal_atomic_percent": {"Al": 7.97, "O": 65.34, "Zr": 26.69}, "how_its_cells_were_made": "The learned potential PET-MAD-S 1.6 cooled 6 melts of about 100 atoms (starting temperature 3200 to 3900 K) at 70 to 85 K/ps, with its pressure corrected to DFT's, to 45% of their starting temperature, and then to 300 K in a few ps. VASP, in r²SCAN+rVV10 without spin, then relaxed each glass's atoms and volume at 0 K. Springs kept the hot anions from pairing. So fast a quench leaves more disorder than a real glass has, and the composition may really crystallise or unmix.", "cells": 6, "density": {"method": "The volume that VASP's r²SCAN+rVV10 gave after the learned potential's quench.", "known_error": "It was 4% from the measured density (root mean square) in 45 oxide glasses and dense films.", "g_per_cm3": 5.06}, "thermal_conductivity": {"method": "Calculated by the harmonic theory of Allen and Feldman, in r²SCAN+rVV10 without spin, by our plane-wave PAW DFT code. That relaxed each cell's atoms again at its volume, to 0.003 eV/Å, and found its force constants by perturbation theory, at 500 eV and Γ. They were interpolated to 4×4×4 wavevectors, with the long-ranged forces of the Born charges. A mode's diffusivity sums its couplings to the others by the heat flux, and we gave that sum's delta function a Gaussian's standard deviation of 1.2 meV, which is four spacings of the lower half of the modes. The modes have Bose–Einstein statistics, and the structure is frozen at every temperature. Anharmonicity, the long free paths of sound waves, any electrons' heat and a film's interfaces are left out.", "known_error": "It usually reads low, and it failed its check on films. For about 55 bulk oxide glasses at room temperature, it gave a median 0.8 of the measured value, and 0.65 to 1.1 for eight in ten. About a quarter of those were measured as diffusivities, which we multiplied by our own heat capacities. For 19 oxide and nitride films the median was 0.8 too, but that range was 0.5 to 1.6, and it predicted the changes between one laboratory's films no better than assuming none. In–Zn and In–Ga–Zn oxides read 0.45 to 0.75, and no oxide of Hf or Zr could be checked. Other temperatures are nearly unchecked, and the cold values can be much lower still, as Si₃N₄'s was at 100 K.", "numerical_tests": "In tests on three to fourteen oxide cells each, other k-points, a higher cutoff or HSE06 moved the value at 300 K by under 2%. Twice the atoms moved Al₂O₃'s by 2%, and SiO₂'s by −1 ± 8%. VASP's force constants, with our own sum, agreed within 3% in two cells.", "at_300_k_w_per_m_k": 1.06, "its_standard_error_over_the_cells": 0.02, "by_cell_at_300_k_w_per_m_k": {"1": 1.05, "2": 1.05, "3": 1.02, "4": 1.15, "5": 1.04, "6": 1.06}, "thermal_diffusivity_at_300_k_mm2_per_s": 0.422, "by_temperature_w_per_m_k": {"100 K": 0.487, "150 K": 0.708, "200 K": 0.867, "250 K": 0.98, "300 K": 1.06, "400 K": 1.16, "500 K": 1.21, "600 K": 1.25}}, "minimum_thermal_conductivity": {"method": "Cahill and Pohl's formula, for comparison, with the speeds of sound from Voigt's averages of VASP's r²SCAN+rVV10 elastic constants. For those a learned potential proposed how the ions follow a strain.", "known_error": "For about 75 oxides and nitrides, the value at 300 K was a median 1.0 times the measured one, and 0.7 to 1.6 for eight in ten. Such cells' Young's moduli average about a fifth under the measured ones, so the speeds are probably a tenth low.", "longitudinal_and_transverse_speeds_km_per_s": [6.34, 3.38], "at_300_k_w_per_m_k": 1.2, "at_high_temperature_w_per_m_k": 1.4}, "thermodynamics": {"method": "Our harmonic sums over the same r²SCAN+rVV10 modes of our DFT code, at constant volume.", "known_error": "They weren't checked against measurements. They leave out anharmonicity, expansion, the glass transition and the configurational entropy.", "heat_capacity_j_per_g_k": {"100 K": 0.179, "150 K": 0.291, "200 K": 0.38, "250 K": 0.447, "300 K": 0.496, "400 K": 0.559, "500 K": 0.595, "600 K": 0.617}, "vibrational_entropy_at_300_k_j_per_k_and_mole_of_atoms": 17.5, "zero_point_energy_mev_per_atom": 72.9}, "vibrations": {"method": "Our sums over the same harmonic r²SCAN+rVV10 modes and Allen–Feldman diffusivities of our DFT code, with the cells pooled. A participation ratio is 1 where all atoms share a mode's energy equally.", "known_error": "They weren't checked against measurements. In four cells of various glasses, VASP's wavenumbers agreed within about 5 cm⁻¹ (root mean square). So small a cell describes the lowest band poorly, and overstates a localised mode's participation ratio.", "columns": ["per cent of the modes", "their mean diffusivity in mm²/s", "per cent of the conductivity at 300 K", "their mean participation ratio at Γ", "per cent of the infrared intensity at Γ, by the Born charges of every cell"], "by_wavenumber_per_cm": {"0 to 50": [0.7, 1.656, 3.8, 0.12, 0.1], "50 to 100": [4.2, 0.725, 9.7, 0.28, 0.5], "100 to 150": [7.8, 0.562, 13.6, 0.3, 1.6], "150 to 200": [8.7, 0.505, 13.4, 0.36, 3.1], "200 to 250": [8.8, 0.457, 11.8, 0.42, 6.3], "250 to 300": [8.7, 0.408, 9.9, 0.46, 9.5], "300 to 350": [8.2, 0.359, 7.7, 0.46, 13.2], "350 to 400": [7.9, 0.338, 6.6, 0.45, 11.6], "400 to 450": [7.7, 0.342, 6.1, 0.41, 12.5], "450 to 500": [7.3, 0.319, 5.0, 0.38, 11.4], "500 to 550": [6.8, 0.295, 3.9, 0.36, 9.5], "550 to 600": [5.3, 0.284, 2.7, 0.31, 6.0], "600 to 650": [3.9, 0.273, 1.7, 0.3, 3.5], "650 to 700": [3.9, 0.282, 1.6, 0.31, 2.7], "700 to 750": [3.8, 0.263, 1.3, 0.24, 2.5], "750 to 800": [3.2, 0.224, 0.8, 0.18, 2.3], "800 to 850": [1.7, 0.185, 0.3, 0.11, 1.6], "850 to 900": [1.1, 0.111, 0.1, 0.06, 1.1], "900 to 950": [0.5, 0.07, 0.0, 0.03, 0.7]}}, "dielectric_response": {"method": "Perturbation theory in r²SCAN+rVV10 by our DFT code, on a shifted 2×2×2 mesh, with the ions' part from the harmonic modes at Γ. One soft mode can dominate that part in a cell, so these are medians over every cell.", "known_error": "These weren't themselves checked against measurements. In 356 oxide cells both constants were a median 2% above those of a method in VASP, whose static constant erred by about 25% against measured oxides. That one was 1.6 to 1.8 times too high for five of nine films with much La or Zr, and only 0.4 to 0.6 of the four highest measured constants, those of Nb₂O₅, SrTa₂O₆, LaLuO₃ and a bismuth borate.", "electronic_dielectric_constant": 4.3, "static_dielectric_constant": 19.8, "mean_born_charges_e": {"Al": 3.02, "O": -2.45, "Zr": 5.1}}, "run_times": ["r²SCAN+rVV10 relaxation, perturbation theory with a field and Allen–Feldman sums in our DFT code, 6 runs (98 to 101 atoms): 466 to 591 s each on 16 vCPUs (AMD EPYC)."]}